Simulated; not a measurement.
{"formula": "BaAg(SeO3)2", "space_group": "C2/c", "property": "magnetic ordering temperature, exchange couplings and magnons", "method": {"name": "r²SCAN fit to collinear orders' energies, with a classical Monte Carlo", "program": "The DFT code and UppASD 6.0.2", "known_error": "Our tests had too few crystals with such spins to give its error."}, "notes": ["The couplings are from the energies of collinear orders, with the relaxed crystal held. 14 runs were made, in cells of up to 40 atoms. The k-meshes have 30 to 60 points.", "The magnons are from linear spin-wave theory without anisotropy.", "The Curie–Weiss temperature is much rougher than an ordering temperature, and can have the wrong sign where couplings compete.", "A coupling's neighbours are the number of such pairs that an atom of its first site has, on average.", "With the same couplings, quantum spins S would have mean-field and Curie–Weiss temperatures (S + 1)/S times as large as these classical ones.", "The remaining notes are on the crystal's structure and ground state.", "r²SCAN can choose the wrong magnetic order, or give one to a crystal that really has none."], "caution": "Some of these results are doubtful; see the notes after them.", "values": {"neel_temperature_K": 60, "mean_field_temperature_K": 110, "curie_weiss_temperature_K": -116, "model_keeps_the_order": true, "magnon_bandwidth_meV": 58, "fastest_magnon_speed_km_per_s": 36, "slowest_magnon_speed_km_per_s": 11, "mean_spins_with_what_they_induce_μB": {"Ag": 1.0}, "chief_couplings": [{"pair": "Ag–Ag", "distance_Å": 3.85, "neighbours": 2, "spins": "opposed", "J_meV": -3.9}, {"pair": "Ag–Ag", "distance_Å": 5.89, "neighbours": 2, "spins": "opposed", "J_meV": -10.6}, {"pair": "Ag–Ag", "distance_Å": 6.59, "neighbours": 2, "spins": "parallel", "J_meV": -0.36}]}, "structure": {"cell": {"a": 9.138, "b": 10.945, "c": 6.589, "beta": 107.51}, "sites": [["Ag", "4e", 0, 0.0914, 0.25], ["Ba", "4e", 0, 0.6719, 0.25], ["Se", "8f", 0.1999, 0.3675, 0.3335], ["O", "8f", 0.102, 0.1043, 0.5852], ["O", "8f", 0.141, 0.4682, 0.1362], ["O", "8f", 0.1897, 0.2335, 0.1951]], "relaxed_in": "r²SCAN", "starting_structure": "a calculated one from the Alexandria database"}, "ground_state": {"method": "r²SCAN", "program": "dft", "energy_above_hull_meV_per_atom": 105, "magnetic_order": "antiferromagnetic"}, "notes_on_the_results": {"notes": ["They are fitted to E = −Σ J e·e over pairs of unit vectors, so a positive J favours parallel spins. There are 5 couplings, out to 7.3 Å, which take in those of longer bonds. Of the couplings, 2 are too small to tell from none, and taken as none. The fit misses the energies by 0.36 meV per spin, where those energies span 29 meV per spin. So large a misfit could hide weak couplings that matter, so the results are rough. Divalent silver is like divalent copper, for which KCuF₃ came out over four times too warm, and it has hardly been tested here.", "All of one atom's couplings add up to: Ag +28.4 meV. In such a sum each counts as positive where it favours this order. In the model, parallel spins lie 29 meV per spin above this order, with the structure held.", "In the model this order is stable against every small turn, so no spiral, canting or other order lies lower.", "The remaining notes are on the crystal's structure and ground state.", "Without a U, the gap in r²SCAN of a compound with moments on an open d shell can be several times too narrow."]}, "run_times": {"this_property": ["r²SCAN single point, 14 runs (spin-polarised): from 10 s (20 atoms, 60 k-points) to 85 s (40 atoms, 30 k-points) on 16 vCPUs, summing to 7.0 min.", "UppASD, classical Heisenberg Monte Carlo temperature scan with the model's ground state and spin waves (2 spins and 6 couplings per cell, supercells of some thousands of spins): 27 s on 16 vCPUs (AMD EPYC).", "Together these used 2.0 vCPU-hours."]}}